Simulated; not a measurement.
{"formula": "Hf3Ni2PtZn3", "space_group": "P-62m", "property": "Bader charges", "method": {"name": "r²SCAN, with Bader's analysis of the density", "program": "our DFT code", "known_error": "In our tests on over 100 crystals, our DFT code's and VASP's mean charges of an element differed by 0.01 e in the median, and by about 0.3 e at most, in perchlorates, where our DFT code's match a calculation with all the electrons."}, "notes": ["A Bader charge is not an oxidation state: in a salt it's usually smaller, and in an alloy it also counts how the atoms share the space.", "Our own script averages the atoms' charges, and gives any maximum of the density on a bond between two like atoms of a non-metal or metalloid to those atoms.", "Electrons between the atoms, as in an electride, count as an atom's unless the density has a maximum there.", "The values leave out spin–orbit coupling."], "structure": {"cell": {"a": 6.913, "c": 3.421}, "sites": [["Hf", "3f", 0.4038, 0, 0], ["Ni", "2d", "1/3", "2/3", 0.5], ["Pt", "1a", 0, 0, 0], ["Zn", "3g", 0.7239, 0, 0.5]], "relaxed_in": "r²SCAN", "starting_structure": "a calculated one from the Open Quantum Materials Database"}, "values": {"mean_charges_e": {"Hf": 1.63, "Ni": -1.4, "Pt": -1.48, "Zn": -0.2}, "mean_basin_volumes_Å3": {"Hf": 14.1, "Ni": 17.5, "Pt": 21.6, "Zn": 14.3}}, "ground_state": {"method": "r²SCAN", "program": "our DFT code", "energy_above_hull_meV_per_atom": 33, "magnetic_order": "none"}, "run_times": {"this_property": ["Our DFT code, r²SCAN single point with Bader charges (9 atoms, 735 k-points): 52 s on 4 vCPUs (AMD EPYC)."]}}